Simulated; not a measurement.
{"formula": "MgZrP2", "space_group": "R-3m", "property": "band gap", "method": {"name": "HSE06, without phonons or spin–orbit coupling", "program": "dft", "known_error": "In our tests HSE06 closed several narrow gaps, of up to 0.3 eV, and an optical one of 0.75 eV. A zero can also be false where the real crystal has a lower symmetry."}, "values": {"band_gap_eV": 0.0}, "structure": {"cell": {"a": 3.768, "c": 18.606}, "sites": [["Mg", "3a", 0, 0, 0], ["Zr", "3b", 0, 0, 0.5], ["P", "6c", 0, 0, 0.2485]], "relaxed_in": "r²SCAN", "starting_structure": "a calculated one from the Alexandria database"}, "ground_state": {"method": "r²SCAN", "program": "dft", "energy_above_hull_meV_per_atom": 55, "band_gap_eV": 0.0, "magnetic_order": "none"}, "run_times": {"this_property": ["HSE06 single point with band energies (4 atoms, 196 k-points, bands at 2 k-points): 7 s on 16 vCPUs (AMD EPYC)."]}}